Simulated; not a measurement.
{"formula": "Fr2NaAcBr6", "space_group": "Fm-3m", "property": "electric field gradients and quadrupole couplings", "method": {"name": "r²SCAN+rVV10", "program": "dft", "known_error": "In our tests on 74 crystals, 83 quadrupole couplings of various elements lay typically 10% from the measured ones, and within 25% four times in five, though small ones can be far off."}, "notes": ["The gradients are for atoms at rest. Vzz is the tensor's principal value of largest size. A coupling is the size of eQVzz/h, for the isotope's tabulated quadrupole moment Q (Stone, IAEA, INDC(NDS)-0833, 2021).", "The values leave out spin–orbit coupling.", "The remaining notes are on the crystal's structure and ground state.", "Nearly all the compounds of Fr from which the hull is built are copies of like elements' compounds, so a missing competing phase is likelier than usual.", "The gap of a halide in r²SCAN+rVV10 is typically 25 to 35% too narrow, by our tests."], "structure": {"cell": {"a": 11.659}, "sites": [["Fr", "8c", 0.25, 0.25, 0.25], ["Na", "4a", 0, 0, 0], ["Ac", "4b", 0.5, 0.5, 0.5], ["Br", "24e", 0.2437, 0, 0]], "relaxed_in": "r²SCAN+rVV10", "starting_structure": "a guess, made by putting other elements into another crystal's structure, with its cell estimated from like compounds, by learned potentials and a fit to DFT's volumes"}, "values": {"sites": {"Fr": {"Vzz_1e21_V_per_m2": 0.0}, "Na": {"Vzz_1e21_V_per_m2": 0.0}, "Ac": {"Vzz_1e21_V_per_m2": 0.0}, "Br": {"Vzz_1e21_V_per_m2": 3.23, "asymmetry": 0.0, "Vzz_axis": "along ⟨100⟩ (along its bonds to Ac and Na)", "isotope": "79Br", "quadrupole_coupling_size_MHz": 24.1, "highest_NQR_line_MHz": 12.1}}}, "ground_state": {"method": "r²SCAN+rVV10", "program": "dft", "energy_above_hull_meV_per_atom": 33, "magnetic_order": "none"}, "notes_on_the_results": {"notes": ["Among the atoms of Br, Vzz lies along 3 different directions.", "By Löwdin's projections, Br's p orbital along the axis of Vzz holds 1.80 electrons, and the two across it 1.87 each on average. These counts move charge from anions to cations, so they compare only between sites with like neighbours, and to about 0.03 electron. In our tests an imbalance of under 0.2 electron followed the gradient poorly."]}, "run_times": {"this_property": ["r²SCAN+rVV10 single point with electric field gradients (10 atoms, 5×5×5 k-mesh): 27 s on 4 vCPUs (Intel Xeon).", "r²SCAN+rVV10 single point (10 atoms, 5×5×5 k-mesh): 44 s on 4 vCPUs (Intel Xeon).", "Together these used 4.7 vCPU-minutes."]}}